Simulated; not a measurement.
{"formula": "RbLaS2", "space_group": "R-3m", "property": "lattice thermal conductivity", "of": {"temperature_K": 300}, "method": {"name": "the phonons' Boltzmann equation with three-phonon, four-phonon and isotope scattering, and wave-like tunnelling between branches, on forces from r²SCAN+rVV10", "program": "The DFT code, phono3py 4.13 and FourPhonon 1.3, with our own scripts for the force constants", "known_error": "In our test of r²SCAN near 300 K on 44 crystals that are bonded in three dimensions, it lay typically 13% above single crystals' measured values and 50% above polycrystals', and one in ten was off by a factor of 2."}, "notes": ["The conductivity is a mean over directions, for the perfect lattice as it is at 0 K, whether or not that survives to this temperature.", "The force constants were fitted to the forces in 108 randomly displaced supercells, with Born charges found by perturbation theory with r²SCAN.", "The strongest bonds set the cubic forces' share, which says little of a loosely held atom.", "The carriers' medians are weighted by the heat that each mode carries, and that of the free path needn't be the product of the other two. These medians follow whichever modes still carry the heat, so more scattering can raise them.", "Branches are counted from the lowest at each wavevector.", "The phonons' mesh has 3,969 wavevectors, and a listed mode's share of the heat is that of all its equivalent wavevectors together. The modes nearest Γ also stand for the longer waves that the mesh misses, so their shares, and those of the lowest frequencies, depend on the mesh.", "Tunnelling between branches is in the conductivity, and is left out of the shares of the heat and of the medians.", "The grains' walls are taken to scatter every phonon. The values by axis within one grain include tunnelling.", "Wavevectors q are in the reciprocal axes of the conventional cell.", "The remaining notes are on the crystal's structure and ground state.", "The gap in r²SCAN+rVV10 is typically 20 to 30% too narrow, by our tests."], "structure": {"cell": {"a": 4.296, "c": 22.793}, "sites": [["Rb", "3a", 0, 0, 0], ["La", "3b", 0, 0, 0.5], ["S", "6c", 0, 0, 0.2337]], "relaxed_in": "r²SCAN+rVV10", "starting_structure": "a measured one from the Crystallography Open Database"}, "values": {"conductivity_W_per_m_K": 3.5, "conductivity_by_axis_W_per_m_K": {"a": 4.0, "b": 4.0, "c": 2.4}, "isotopically_pure_conductivity_W_per_m_K": 3.5, "conductivity_in_100_nm_grains_W_per_m_K": 2.6, "conductivity_by_axis_within_one_100_nm_grain_W_per_m_K": {"a": 3.1, "b": 3.1, "c": 1.5}, "frequency_below_which_heat_is_carried_in_100_nm_grains_cm-1": {"50%": 60, "90%": 116}, "percent_of_heat_by_the_lowest_three_branches_in_100_nm_grains": 69, "lattice_thermal_diffusivity_mm2_per_s": 2.7, "isochoric_heat_capacity_MJ_per_m3_K": 1.3, "heat_carriers": {"median_free_path_nm": 24, "median_speed_km_per_s": 2.1, "median_lifetime_ps": 11, "percent_of_heat_capacity_that_carries_half_the_heat": 3.1}, "frequency_below_which_heat_is_carried_cm-1": {"50%": 52, "90%": 108}, "percent_of_heat_by_frequency_cm-1": {"0 to 20": 12, "20 to 40": 22, "40 to 60": 27, "60 to 80": 17, "80 to 100": 10, "100 to 120": 6, "120 to 140": 3, "over 140": 4}, "percent_of_heat_by_branch": {"1": 29, "2": 25, "3": 22, "4": 5, "5": 11, "6": 3, "7 to 12": 4}, "modes_that_carry_the_most_heat": [{"branch": 1, "at": "q = (0, 1/21, 1/3)", "equivalent_wavevectors": 6, "frequency_cm-1": 16, "speed_km_per_s": 2.5, "lifetime_ps": 130, "percent_of_heat": 2.0}, {"branch": 2, "at": "q = (1/21, 0, 1/3)", "equivalent_wavevectors": 6, "frequency_cm-1": 16, "speed_km_per_s": 2.5, "lifetime_ps": 120, "percent_of_heat": 2.0}, {"branch": 3, "at": "q = (1/21, 0, 0)", "equivalent_wavevectors": 6, "frequency_cm-1": 20, "speed_km_per_s": 4.6, "lifetime_ps": 34, "percent_of_heat": 1.9}, {"branch": 2, "at": "q = (1/21, 0, 0)", "equivalent_wavevectors": 6, "frequency_cm-1": 12, "speed_km_per_s": 2.8, "lifetime_ps": 74, "percent_of_heat": 1.5}, {"branch": 3, "at": "q = (0, 0, 1/3)", "equivalent_wavevectors": 2, "frequency_cm-1": 19, "speed_km_per_s": 3.9, "lifetime_ps": 78, "percent_of_heat": 1.4}, {"branch": 3, "at": "q = (0, 1/21, 1/3)", "equivalent_wavevectors": 6, "frequency_cm-1": 26, "speed_km_per_s": 3.9, "lifetime_ps": 33, "percent_of_heat": 1.3}, {"branch": 3, "at": "q = (0, 2/21, 1/3)", "equivalent_wavevectors": 6, "frequency_cm-1": 40, "speed_km_per_s": 3.9, "lifetime_ps": 38, "percent_of_heat": 1.1}, {"branch": 3, "at": "q = (1/21, 1/21, 0)", "equivalent_wavevectors": 6, "frequency_cm-1": 33, "speed_km_per_s": 4.3, "lifetime_ps": 27, "percent_of_heat": 1.1}], "heat_capacity_weighted_anharmonic_linewidth_percent_of_frequency": 2.1, "cubic_forces_at_classical_thermal_displacements_percent_of_harmonic": 21, "four_phonon_percent_of_heat_carrying_phonons_scattering": 9, "tunnelling_percent_of_conductivity": 2}, "ground_state": {"method": "r²SCAN+rVV10", "program": "dft", "energy_above_hull_meV_per_atom": 0, "magnetic_order": "none"}, "notes_on_the_results": {"notes": ["The conductivity would be 11% higher without four-phonon scattering, and 3% lower in the relaxation-time approximation.", "Our own correction for the longest sound waves, which phono3py's mesh samples poorly, gives 6% of the conductivity.", "By the fitted force constants, the lowest optical mode at Γ is 73 cm⁻¹, moving the atoms mostly perpendicular to c, with 68% of its kinetic energy on Rb and 29% on La; and the lowest mode of the waves that double the cell, at q = (0, 0, 3/2), is 42 cm⁻¹, moving the atoms mostly perpendicular to c, with 77% of its kinetic energy on La and 23% on S. A mode can be low because its atoms are heavy, so these shares needn't show which atom is held most loosely.", "A separate calculation of its harmonic spectrum, by frozen waves, found no imaginary mode at its own wavevectors."]}, "run_times": {"this_property": ["Drawing of randomly displaced supercells: 1 s on 4 vCPUs (Intel Xeon).", "r²SCAN+rVV10 single point, 64 runs: from 8 s (20 atoms, 16 k-points) to 26 s (32 atoms, 18 k-points) on 16 vCPUs (AMD EPYC), summing to 13 min.", "r²SCAN+rVV10 single point, 48 runs: from 11 s (16 atoms, 2×2×2 k-mesh) to 25 s (24 atoms, 2×2×2 k-mesh) on 4 vCPUs (AMD EPYC), summing to 14 min.", "r²SCAN DFPT permittivity and Born charges with their ground state (4 atoms, 81 k-points, further k-points of its own for the field's response): 16 s on 4 vCPUs (AMD EPYC).", "phono3py and FourPhonon, phonon Boltzmann transport with three-phonon scattering and randomly sampled four-phonon processes, after a fit of force constants to given forces (4 atoms, 3,969 three-phonon q-points): 3.9 min on 16 vCPUs (AMD EPYC).", "Together these used 5.5 vCPU-hours."]}}